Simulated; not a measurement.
{"material": "TaV₂ on AlGaN₂(0001)", "family": "contacts to nitride semiconductors", "design": {"semiconductor": "AlGaN2", "face": "(0001)", "contact": "TaV2"}, "name": "TaV₂ on AlGaN₂(0001)", "semiconductor": "AlGaN2", "semiconductor_face": "(0001)", "contact": "TaV2", "contact_structure": "relaxed from COD 1527465", "contact_space_group": "Fd-3m", "spin": "none, so any magnetic order is left out", "terminating_element": null, "segregated_element": null, "method": "Periodic cells of alternating semiconductor and contact, each with two interfaces and its own orientation of the contact, which takes the strain. The learned potential PET-MAD chose each cell's endings and arrangement. Our DFT code then relaxed all but the semiconductor's middle in r²SCAN (PAW, 480 eV). A barrier joins r²SCAN's Fermi level to the bulk's HSE06 band edges through the electrostatic potential in that middle, with spin–orbit coupling in the valence edge. It is the named face's, and the interface energy is the mean of that face's and the opposite one's. The interface energy is against the bulk semiconductor and the strained contact, whose strain energy is the learned potential's, at the chemical potentials given, which are in the middle of any range that is left free, and against the pure element for any added atoms. That with no reservoir has each cell at the potentials that favour it least, of those that the two crystals allow with the difference between the two mixed elements held as given. A relaxation has settled once its forces are under 0.12 eV/Å and the next step promises under 0.03 eV, or once they are under 0.35 eV/Å and two steps have gained under 0.03 eV.", "check_against_measurements": {"summary": "This method failed its comparison with measurements on such contacts. Against published electron barriers of 13 contacts on GaN and AlN, it was 1.16 eV off (root mean square), though studies of n-type and p-type layers differ by more than that among themselves. Within one study, the difference between two contacts was 1.00 eV off, which is worse than the 0.42 eV of predicting none. AlGaN₂, BN, most compounds and interface energies are unchecked. That comparison came before the search was made to favour stoichiometric faces, and a rerun of most of its cases was still worse than predicting none. The calculated gaps of GaN and AlN are 3.15 and 5.61 eV, against a measured 3.43 (Liu et al., MRS Proceedings) and 6.02 (Physical Review B 82, 075208, 2010). So these values are this method's, and aren't known to be a real contact's.", "properties": {}}, "notes": ["across this face the ordered alloy is a stack of pure planes, and each face is tried with only three of its four endings, so which parent compound's layer the contact meets, and a surplus of up to a plane, needn't be a preference", "on this polar face the barrier is rough, as the potential's slope in the semiconductor's middle is followed in a straight line to the face", "every interface is clean and at 0 K; the search lets the outer 3 to 4 Å of each crystal mix, which for a reactive metal can take up most or all of the contact, as that may be only 11 Å thick", "the search is short and can miss the lowest arrangement, and the barriers have no image lowering or band bending", "the k-mesh is shifted to leave out the zone's centre, so states at a band's very edge aren't sampled; a negative barrier means that the Fermi level lies in the band, and its size is rough", "VASP supplied the band edges' small steps from the k-mesh to the true extrema, and the spin–orbit shift", "the two mixed elements' chemical potentials differ as the energies of formation of AlN and GaN do, or as nearly as the contact allows", "in choosing the cells, any more or less N than a stoichiometric face has was priced at whichever end of the semiconductor's range of chemical potentials favours it least", "AlGaN₂ is an ordered crystal, which stands for the alloy with equal parts", "the search could add or remove outer atoms, so the element that meets the contact needn't be the one that usually ends this face"], "caution": "Some of these results are doubtful; see the notes after them.", "electron_barrier_eV": 1.86, "hole_barrier_eV": 2.32, "hse06_band_gap_eV": 4.18, "interface_energy_J_per_m2": -0.24, "interface_energy_with_no_reservoir_J_per_m2": 0.64, "values_are": "means over the cells", "cells_without_a_result": 0, "barrier_standard_error_eV": 0.19, "barrier_standard_error_is": "from these cells' scatter", "chemical_potentials_against_the_elements_eV": {"Al": -2.6, "Ga": -0.65, "N": -0.65, "Ta": -0.18, "V": -0.09}, "cells": [{"contact_face": "(111)", "contact_strains_percent": [-4.3, -4.3], "area_angstrom2": 60.0, "formula": "Al28Ga35N73Ta18V42", "electron_barrier_eV": 1.67, "hole_barrier_eV": 2.51, "interface_energy_J_per_m2": -0.45, "rough_electron_barrier_at_the_opposite_face_eV": 1.34, "k_mesh": [4, 4, 1], "largest_force_eV_per_angstrom": 0.176, "relaxation_settled": true, "thickest_mixed_layer_angstrom": 1.5, "contact_atoms": 60, "contact_atoms_over_3.6_angstrom_from_the_semiconductors": 29, "structure_from_the_learned_potential": {"lattice_angstrom": [[-1.573, 8.172, 0.0], [-6.291, -5.448, 0.0], [2.491, 0.407, 39.045]], "species": ["Ta", "Ta", "Ta", "Ta", "Ta", "V", "Ta", "V", "V", "N", "N", "V", "V", "V", "V", "V", "V", "V", "N", "N", "N", "N", "N", "N", "N", "Ga", "Ga", "Ga", "Ga", "Ga", "Ga", "Ga", "N", "N", "N", "N", "N", "N", "N", "Al", "Al", "Al", "Al", "Al", "Al", "Al", "N", "N", "N", "N", "N", "N", "N", "Ga", "Ga", "Ga", "Ga", "Ga", "Ga", "Ga", "N", "N", "N", "N", "N", "N", "N", "Al", "Al", "Al", "Al", "Al", "Al", "Al", "N", "N", "N", "N", "N", "N", "N", "Ga", "Ga", "Ga", "Ga", "Ga", "Ga", "Ga", "N", "N", "N", "N", "N", "N", "N", "Al", "Al", "Al", "Al", "Al", "Al", "Al", "N", "N", "N", "N", "N", "N", "N", "Ga", "Ga", "Ga", "Ga", "Ga", "Ga", "Ga", "Al", "N", "N", "N", "N", "N", "N", "Al", "N", "Al", "Al", "Al", "Al", "Al", "N", "Ga", "N", "N", "N", "N", "Ga", "N", "Ga", "Ga", "Ga", "Ga", "Ga", "N", "N", "N", "N", "V", "V", "V", "V", "V", "N", "N", "V", "N", "N", "V", "V", "N", "Ta", "Ta", "Ta", "V", "V", "V", "Ta", "Ta", "Ta", "V", "V", "V", "V", "V", "V", "V", "V", "V", "Ta", "Ta", "Ta", "V", "V", "V", "Ta", "Ta", "Ta", "V", "V", "V", "V", "V", "V", "V", "V", "V"], "cartesian_positions_angstrom": [[-1.507, 3.152, -15.335], [-6.202, 2.106, -15.141], [-2.992, -1.543, -15.095], [-1.143, 0.557, -14.385], [-4.076, 3.946, -14.378], [-1.899, 5.902, -14.394], [-5.558, -0.796, -14.326], [-5.2, -3.524, -14.366], [-3.738, 1.262, -14.317], [-2.071, 4.225, -13.456], [-1.451, -1.085, -13.174], [-2.048, 2.616, -12.588], [-3.147, -0.338, -12.458], [-4.18, -2.601, -12.419], [-6.071, 0.642, -12.386], [-7.578, 2.44, -12.382], [-3.313, 5.435, -12.311], [-5.048, 2.729, -12.28], [-1.598, 2.704, -10.651], [-4.719, -2.722, -10.547], [-3.136, -0.003, -10.536], [-6.281, 0.02, -10.53], [-0.008, -0.007, -10.491], [-4.723, 2.725, -10.408], [-3.132, 5.438, -10.417], [-6.307, -3.619, -9.929], [-1.534, 4.508, -9.891], [-4.726, -0.906, -9.87], [-3.134, 1.801, -9.856], [-1.576, -0.897, -9.811], [-4.734, 4.551, -9.796], [-6.314, 1.808, -9.777], [-6.295, -3.626, -7.953], [-1.562, 4.526, -7.932], [-3.138, 1.812, -7.915], [-4.718, -0.906, -7.921], [-1.573, -0.904, -7.886], [-4.724, 4.542, -7.877], [-6.297, 1.813, -7.86], [-3.134, 5.442, -7.316], [-1.566, 2.72, -7.321], [-4.731, -2.72, -7.317], [-3.15, -0.001, -7.306], [-4.712, 2.721, -7.301], [-6.293, -0.012, -7.306], [-0.006, 0.017, -7.305], [-4.724, -2.722, -5.438], [-6.294, -0.004, -5.431], [-3.15, -0.0, -5.431], [-4.715, 2.723, -5.428], [-0.003, 0.008, -5.43], [-1.573, 2.723, -5.441], [-3.142, 5.447, -5.436], [-6.293, -3.628, -4.748], [-1.574, 4.537, -4.751], [-4.72, -0.908, -4.75], [-6.292, 1.817, -4.754], [-1.573, -0.908, -4.754], [-3.144, 1.816, -4.75], [-4.719, 4.543, -4.756], [-6.291, -3.632, -2.798], [-1.573, 4.54, -2.798], [-4.718, -0.908, -2.798], [-6.291, 1.816, -2.798], [-1.573, -0.908, -2.798], [-3.145, 1.816, -2.798], [-4.718, 4.54, -2.798], [-4.718, -2.724, -2.226], [-6.291, 0.0, -2.226], [-3.145, 0.0, -2.226], [-4.718, 2.724, -2.226], [0.0, 0.0, -2.226], [-1.573, 2.724, -2.226], [-3.145, 5.448, -2.226], [-4.718, -2.724, -0.334], [-6.291, 0.0, -0.334], [-3.145, 0.0, -0.334], [-4.718, 2.724, -0.334], [0.0, 0.0, -0.334], [-1.573, 2.724, -0.334], [-3.145, 5.448, -0.334], [-6.291, -3.632, 0.334], [-1.573, 4.54, 0.334], [-4.718, -0.908, 0.334], [-6.291, 1.816, 0.334], [-1.573, -0.908, 0.334], [-3.145, 1.816, 0.334], [-4.718, 4.54, 0.334], [-6.291, -3.632, 2.3], [-1.573, 4.54, 2.3], [-4.718, -0.908, 2.3], [-6.291, 1.816, 2.3], [-1.573, -0.908, 2.3], [-3.145, 1.816, 2.3], [-4.718, 4.54, 2.3], [-4.718, -2.724, 2.872], [-6.291, 0.0, 2.872], [-3.145, 0.0, 2.872], [-4.718, 2.724, 2.872], [0.0, 0.0, 2.872], [-1.573, 2.724, 2.872], [-3.145, 5.448, 2.872], [-4.729, -2.734, 4.776], [-6.294, 0.008, 4.78], [-3.152, 0.001, 4.852], [-4.73, 2.735, 4.772], [0.018, 0.008, 4.772], [-1.558, 2.727, 4.775], [-3.153, 5.433, 4.776], [-6.291, -3.637, 5.449], [-1.571, 4.541, 5.418], [-4.76, -0.94, 5.391], [-6.284, 1.82, 5.439], [-1.524, -0.928, 5.366], [-3.148, 1.873, 5.379], [-4.735, 4.543, 5.436], [-3.13, 0.006, 7.48], [-1.568, 4.547, 7.38], [-6.289, 1.811, 7.414], [-6.287, -3.627, 7.435], [-4.739, 4.533, 7.411], [-3.155, 1.835, 7.397], [-1.549, -0.901, 7.364], [-3.155, 5.452, 7.91], [-4.712, -0.934, 7.467], [-1.576, 2.742, 7.961], [-7.86, 2.728, 7.99], [-6.302, 0.003, 7.965], [-4.733, 2.724, 7.994], [-4.717, -2.762, 8.042], [-3.189, 5.468, 9.747], [-1.393, -1.056, 10.712], [-1.598, 2.766, 9.832], [-6.285, -5.438, 9.877], [-6.254, -0.015, 9.868], [-4.749, 2.724, 9.899], [-4.696, -0.905, 10.422], [-4.724, -2.76, 10.056], [-1.618, 4.598, 10.572], [-3.154, 1.981, 10.67], [-6.311, 1.784, 10.582], [-6.418, -3.647, 10.621], [-4.625, 4.545, 10.62], [-3.103, -0.0, 10.796], [-3.788, 4.405, 12.474], [-0.909, 1.639, 12.488], [-6.518, 1.54, 12.538], [-2.486, 0.441, 12.696], [-2.149, 5.762, 12.927], [-4.944, 2.801, 13.068], [-2.386, 3.025, 13.104], [-7.807, 2.812, 13.297], [-0.929, 4.367, 13.492], [-6.247, 4.117, 13.524], [-5.946, -2.571, 13.736], [-1.659, -0.891, 13.9], [-3.637, 1.479, 13.88], [-5.767, 0.252, 13.926], [-4.648, 5.434, 13.978], [-4.491, -1.298, 14.0], [-3.191, -0.157, 15.333], [-1.598, 4.378, 15.507], [-6.291, 3.501, 15.539], [-2.16, 7.049, 15.561], [-3.76, 2.556, 15.539], [-5.19, -1.901, 15.884], [-1.027, 1.69, 16.414], [-5.849, 0.746, 16.605], [-4.23, 5.246, 16.638], [-6.594, -1.536, 18.054], [-1.851, -0.587, 17.938], [-5.003, 2.994, 18.045], [-4.218, -1.052, 18.029], [-7.411, 2.571, 18.004], [-2.646, 3.427, 17.996], [-5.03, -3.338, 18.073], [-1.883, 5.751, 18.038], [-3.413, 1.216, 17.929], [-4.219, 5.288, 19.636], [-5.801, 0.757, 19.624], [-1.092, 1.646, 19.608], [-1.614, 4.374, 20.156], [-3.169, -0.157, 20.133], [-6.332, 3.471, 20.161], [-5.279, -1.961, 20.679], [-2.133, 7.105, 20.7], [-3.698, 2.549, 20.685], [-2.934, 4.82, 22.29], [-4.484, 0.322, 22.28], [-6.108, -4.247, 22.268], [-6.851, -0.11, 22.261], [-2.123, 0.721, 22.322], [-5.258, 4.39, 22.262], [-1.371, 2.99, 22.282], [-2.885, -1.544, 22.292], [-6.052, 2.127, 22.289]]}, "structure_relaxed_in_r2scan": {"lattice_angstrom": [[-1.573, 8.172, 0.0], [-6.291, -5.448, 0.0], [2.428, 0.353, 38.982]], "species": ["Ta", "Ta", "Ta", "Ta", "Ta", "V", "Ta", "V", "V", "N", "N", "V", "V", "V", "V", "V", "V", "V", "N", "N", "N", "N", "N", "N", "N", "Ga", "Ga", "Ga", "Ga", "Ga", "Ga", "Ga", "N", "N", "N", "N", "N", "N", "N", "Al", "Al", "Al", "Al", "Al", "Al", "Al", "N", "N", "N", "N", "N", "N", "N", "Ga", "Ga", "Ga", "Ga", "Ga", "Ga", "Ga", "N", "N", "N", "N", "N", "N", "N", "Al", "Al", "Al", "Al", "Al", "Al", "Al", "N", "N", "N", "N", "N", "N", "N", "Ga", "Ga", "Ga", "Ga", "Ga", "Ga", "Ga", "N", "N", "N", "N", "N", "N", "N", "Al", "Al", "Al", "Al", "Al", "Al", "Al", "N", "N", "N", "N", "N", "N", "N", "Ga", "Ga", "Ga", "Ga", "Ga", "Ga", "Ga", "Al", "N", "N", "N", "N", "N", "N", "Al", "N", "Al", "Al", "Al", "Al", "Al", "N", "Ga", "N", "N", "N", "N", "Ga", "N", "Ga", "Ga", "Ga", "Ga", "Ga", "N", "N", "N", "N", "V", "V", "V", "V", "V", "N", "N", "V", "N", "N", "V", "V", "N", "Ta", "Ta", "Ta", "V", "V", "V", "Ta", "Ta", "Ta", "V", "V", "V", "V", "V", "V", "V", "V", "V", "Ta", "Ta", "Ta", "V", "V", "V", "Ta", "Ta", "Ta", "V", "V", "V", "V", "V", "V", "V", "V", "V"], "cartesian_positions_angstrom": [[-1.52, 3.126, -15.358], [-6.194, 2.101, -15.12], [-3.007, -1.552, -15.112], [-1.111, 0.54, -14.39], [-4.06, 3.938, -14.368], [-1.897, 5.879, -14.394], [-5.589, -0.808, -14.292], [-5.17, -3.546, -14.313], [-3.727, 1.245, -14.26], [-2.015, 4.184, -13.477], [-1.445, -1.107, -13.187], [-2.033, 2.57, -12.604], [-3.1, -0.347, -12.462], [-4.154, -2.572, -12.454], [-5.959, 0.695, -12.407], [-7.595, 2.409, -12.377], [-3.299, 5.434, -12.333], [-5.163, 2.791, -12.322], [-1.61, 2.71, -10.64], [-4.711, -2.724, -10.553], [-3.13, -0.0, -10.524], [-6.275, 0.034, -10.529], [-0.006, -0.016, -10.47], [-4.733, 2.735, -10.42], [-3.133, 5.434, -10.404], [-6.308, -3.616, -9.956], [-1.526, 4.514, -9.906], [-4.726, -0.908, -9.89], [-3.15, 1.812, -9.867], [-1.577, -0.904, -9.813], [-4.731, 4.55, -9.808], [-6.304, 1.809, -9.774], [-6.295, -3.625, -7.944], [-1.56, 4.528, -7.919], [-3.14, 1.814, -7.9], [-4.718, -0.907, -7.91], [-1.572, -0.905, -7.869], [-4.725, 4.541, -7.862], [-6.295, 1.815, -7.838], [-3.134, 5.44, -7.322], [-1.565, 2.72, -7.329], [-4.731, -2.721, -7.324], [-3.151, -0.001, -7.313], [-4.712, 2.722, -7.302], [-6.291, -0.011, -7.31], [-0.004, 0.019, -7.311], [-4.723, -2.723, -5.429], [-6.292, -0.005, -5.42], [-3.149, -0.001, -5.423], [-4.713, 2.723, -5.414], [-0.002, 0.008, -5.421], [-1.572, 2.722, -5.433], [-3.14, 5.446, -5.428], [-6.292, -3.628, -4.755], [-1.573, 4.535, -4.757], [-4.72, -0.91, -4.756], [-6.292, 1.816, -4.761], [-1.572, -0.908, -4.761], [-3.142, 1.814, -4.756], [-4.718, 4.542, -4.762], [-6.291, -3.632, -2.798], [-1.573, 4.54, -2.798], [-4.718, -0.908, -2.798], [-6.291, 1.816, -2.798], [-1.573, -0.908, -2.798], [-3.145, 1.816, -2.798], [-4.718, 4.54, -2.798], [-4.718, -2.724, -2.226], [-6.291, 0.0, -2.226], [-3.145, 0.0, -2.226], [-4.718, 2.724, -2.226], [0.0, 0.0, -2.226], [-1.573, 2.724, -2.226], [-3.145, 5.448, -2.226], [-4.718, -2.724, -0.334], [-6.291, 0.0, -0.334], [-3.145, 0.0, -0.334], [-4.718, 2.724, -0.334], [0.0, 0.0, -0.334], [-1.573, 2.724, -0.334], [-3.145, 5.448, -0.334], [-6.291, -3.632, 0.334], [-1.573, 4.54, 0.334], [-4.718, -0.908, 0.334], [-6.291, 1.816, 0.334], [-1.573, -0.908, 0.334], [-3.145, 1.816, 0.334], [-4.718, 4.54, 0.334], [-6.291, -3.632, 2.3], [-1.573, 4.54, 2.3], [-4.718, -0.908, 2.3], [-6.291, 1.816, 2.3], [-1.573, -0.908, 2.3], [-3.145, 1.816, 2.3], [-4.718, 4.54, 2.3], [-4.718, -2.724, 2.872], [-6.291, 0.0, 2.872], [-3.145, 0.0, 2.872], [-4.718, 2.724, 2.872], [0.0, 0.0, 2.872], [-1.573, 2.724, 2.872], [-3.145, 5.448, 2.872], [-4.72, -2.717, 4.761], [-6.276, -0.005, 4.763], [-3.151, 0.002, 4.763], [-4.717, 2.724, 4.764], [0.005, 0.006, 4.766], [-1.573, 2.716, 4.768], [-3.152, 5.452, 4.766], [-6.28, -3.625, 5.44], [-1.566, 4.543, 5.404], [-4.706, -0.914, 5.454], [-6.288, 1.811, 5.425], [-1.576, -0.894, 5.418], [-3.151, 1.812, 5.435], [-4.734, 4.539, 5.427], [-3.128, 0.004, 8.021], [-1.56, 4.554, 7.349], [-6.289, 1.804, 7.382], [-6.277, -3.614, 7.408], [-4.746, 4.538, 7.386], [-3.154, 1.814, 7.407], [-1.575, -0.886, 7.373], [-3.153, 5.452, 7.878], [-4.688, -0.921, 7.434], [-1.575, 2.748, 7.931], [-7.857, 2.728, 7.948], [-6.27, -0.013, 7.965], [-4.736, 2.727, 7.966], [-4.714, -2.721, 8.065], [-3.184, 5.431, 9.716], [-1.473, -1.017, 10.547], [-1.579, 2.786, 9.797], [-6.272, -5.448, 9.821], [-6.244, -0.028, 9.845], [-4.769, 2.733, 9.872], [-4.709, -0.858, 10.778], [-4.724, -2.726, 10.05], [-1.59, 4.6, 10.489], [-3.152, 1.918, 10.514], [-6.33, 1.762, 10.501], [-6.396, -3.653, 10.533], [-4.648, 4.542, 10.558], [-3.085, 0.027, 9.981], [-3.783, 4.289, 12.45], [-0.961, 1.528, 12.349], [-6.608, 1.509, 12.47], [-2.611, 0.293, 12.519], [-2.181, 5.661, 12.852], [-4.998, 2.741, 13.038], [-2.428, 2.863, 12.998], [-7.904, 2.768, 13.222], [-1.006, 4.25, 13.344], [-6.308, 4.051, 13.453], [-6.01, -2.641, 13.632], [-1.737, -0.992, 13.795], [-3.724, 1.358, 13.769], [-5.746, 0.121, 13.69], [-4.68, 5.397, 13.864], [-4.533, -1.433, 14.049], [-3.229, -0.215, 15.246], [-1.652, 4.305, 15.404], [-6.386, 3.446, 15.468], [-2.24, 6.994, 15.492], [-3.814, 2.463, 15.465], [-5.277, -1.964, 15.8], [-1.107, 1.628, 16.354], [-5.918, 0.694, 16.446], [-4.29, 5.161, 16.505], [-6.653, -1.584, 17.968], [-1.928, -0.663, 17.867], [-5.072, 2.91, 17.945], [-4.284, -1.103, 17.922], [-7.472, 2.488, 17.908], [-2.732, 3.376, 17.902], [-5.099, -3.404, 17.982], [-1.964, 5.69, 17.919], [-3.484, 1.144, 17.842], [-4.292, 5.216, 19.555], [-5.865, 0.684, 19.547], [-1.159, 1.579, 19.54], [-1.68, 4.309, 20.071], [-3.235, -0.231, 20.055], [-6.395, 3.405, 20.077], [-5.346, -2.028, 20.608], [-2.2, 7.031, 20.629], [-3.766, 2.481, 20.627], [-3.005, 4.746, 22.235], [-4.544, 0.25, 22.203], [-6.165, -4.316, 22.19], [-6.921, -0.186, 22.203], [-2.172, 0.652, 22.291], [-5.328, 4.319, 22.197], [-1.442, 2.92, 22.214], [-2.946, -1.615, 22.218], [-6.105, 2.057, 22.238]]}}, {"contact_face": "(111)", "contact_strains_percent": [-4.3, -4.3], "area_angstrom2": 60.0, "formula": "Al28Ga35N72Ta19V42", "electron_barrier_eV": 2.05, "hole_barrier_eV": 2.13, "interface_energy_J_per_m2": -0.04, "rough_electron_barrier_at_the_opposite_face_eV": 0.66, "k_mesh": [4, 4, 1], "largest_force_eV_per_angstrom": 0.11, "relaxation_settled": true, "thickest_mixed_layer_angstrom": 1.3, "contact_atoms": 61, "contact_atoms_over_3.6_angstrom_from_the_semiconductors": 26, "structure_from_the_learned_potential": {"lattice_angstrom": [[-1.573, 8.172, 0.0], [-6.291, -5.448, 0.0], [-4.229, 0.602, 38.897]], "species": ["Ta", "Ta", "Ta", "Ta", "V", "Ta", "V", "V", "Ta", "N", "N", "N", "V", "V", "V", "V", "V", "V", "V", "V", "V", "N", "N", "N", "N", "N", "N", "Ga", "Ga", "Ga", "Ga", "Ga", "Ga", "Ga", "N", "N", "N", "N", "N", "N", "N", "Al", "Al", "Al", "Al", "Al", "Al", "Al", "N", "N", "N", "N", "N", "N", "N", "Ga", "Ga", "Ga", "Ga", "Ga", "Ga", "Ga", "N", "N", "N", "N", "N", "N", "N", "Al", "Al", "Al", "Al", "Al", "Al", "Al", "N", "N", "N", "N", "N", "N", "N", "Ga", "Ga", "Ga", "Ga", "Ga", "Ga", "Ga", "N", "N", "N", "N", "N", "N", "N", "Al", "Al", "Al", "Al", "Al", "Al", "Al", "N", "N", "N", "N", "N", "N", "N", "Ga", "Ga", "Ga", "Ga", "Ga", "Ga", "Ga", "Al", "Al", "N", "N", "N", "N", "N", "N", "N", "Al", "Al", "Al", "Al", "Al", "Ga", "N", "Ga", "N", "Ga", "N", "N", "N", "Ga", "Ga", "N", "N", "Ga", "Ga", "N", "Ta", "N", "V", "N", "N", "V", "V", "N", "V", "N", "N", "V", "V", "Ta", "Ta", "Ta", "V", "V", "V", "Ta", "Ta", "Ta", "V", "V", "V", "V", "V", "V", "V", "V", "V", "Ta", "Ta", "Ta", "V", "V", "V", "Ta", "Ta", "Ta", "V", "V", "V", "V", "V", "V", "V", "V", "V"], "cartesian_positions_angstrom": [[-1.902, 4.591, -15.278], [-6.657, 3.574, -15.101], [-3.526, -0.023, -15.026], [-5.679, -1.859, -14.492], [-1.35, 1.852, -14.465], [-3.87, 2.785, -14.479], [-6.11, 0.911, -14.413], [-4.6, 5.376, -14.425], [-2.55, 7.226, -14.285], [-7.086, 2.147, -13.287], [-4.43, 1.219, -13.324], [-4.02, -1.609, -13.259], [-3.036, 4.564, -12.549], [-5.481, 2.743, -12.339], [-2.708, 1.203, -12.34], [-5.016, -0.252, -12.291], [-0.947, 3.398, -12.265], [-2.516, -1.248, -12.117], [-4.856, -3.092, -12.147], [-6.536, -4.916, -12.037], [-7.543, 0.655, -11.964], [-6.415, -0.659, -10.91], [-3.576, 0.069, -10.819], [-3.098, 5.457, -10.685], [-1.693, 2.479, -10.627], [-4.713, 2.776, -10.496], [-4.642, -2.736, -10.298], [-6.441, 1.982, -9.97], [-1.242, -0.822, -9.947], [-6.291, -3.738, -9.814], [-1.666, 4.371, -9.83], [-4.635, 4.552, -9.807], [-3.285, 1.737, -9.788], [-4.815, -0.954, -9.755], [-1.55, -0.91, -7.988], [-6.303, 1.827, -7.972], [-1.576, 4.519, -7.93], [-6.299, -3.62, -7.876], [-3.153, 1.791, -7.892], [-4.685, 4.545, -7.877], [-4.734, -0.884, -7.868], [0.002, 0.006, -7.307], [-4.712, -2.728, -7.302], [-4.726, 2.723, -7.31], [-3.137, 5.458, -7.31], [-6.306, 0.025, -7.313], [-3.128, -0.016, -7.31], [-1.579, 2.707, -7.286], [-4.718, -2.723, -5.435], [-6.3, 0.008, -5.446], [-3.136, -0.008, -5.444], [-4.726, 2.719, -5.442], [-0.002, -0.001, -5.442], [-1.581, 2.727, -5.428], [-3.138, 5.457, -5.444], [-6.291, -3.63, -4.746], [-1.574, 4.544, -4.742], [-4.72, -0.906, -4.751], [-6.295, 1.818, -4.742], [-1.569, -0.907, -4.739], [-3.151, 1.811, -4.745], [-4.715, 4.541, -4.751], [-6.291, -3.632, -2.798], [-1.573, 4.54, -2.798], [-4.718, -0.908, -2.798], [-6.291, 1.816, -2.798], [-1.573, -0.908, -2.798], [-3.145, 1.816, -2.798], [-4.718, 4.54, -2.798], [-4.718, -2.724, -2.226], [-6.291, 0.0, -2.226], [-3.145, 0.0, -2.226], [-4.718, 2.724, -2.226], [0.0, 0.0, -2.226], [-1.573, 2.724, -2.226], [-3.145, 5.448, -2.226], [-4.718, -2.724, -0.334], [-6.291, 0.0, -0.334], [-3.145, 0.0, -0.334], [-4.718, 2.724, -0.334], [0.0, 0.0, -0.334], [-1.573, 2.724, -0.334], [-3.145, 5.448, -0.334], [-6.291, -3.632, 0.334], [-1.573, 4.54, 0.334], [-4.718, -0.908, 0.334], [-6.291, 1.816, 0.334], [-1.573, -0.908, 0.334], [-3.145, 1.816, 0.334], [-4.718, 4.54, 0.334], [-6.291, -3.632, 2.3], [-1.573, 4.54, 2.3], [-4.718, -0.908, 2.3], [-6.291, 1.816, 2.3], [-1.573, -0.908, 2.3], [-3.145, 1.816, 2.3], [-4.718, 4.54, 2.3], [-4.718, -2.724, 2.872], [-6.291, 0.0, 2.872], [-3.145, 0.0, 2.872], [-4.718, 2.724, 2.872], [0.0, 0.0, 2.872], [-1.573, 2.724, 2.872], [-3.145, 5.448, 2.872], [-4.721, -2.724, 4.775], [-6.298, 0.007, 4.774], [-3.144, 0.005, 4.772], [-4.723, 2.721, 4.768], [0.004, -0.003, 4.775], [-1.577, 2.734, 4.769], [-3.138, 5.439, 4.768], [-6.305, -3.631, 5.414], [-1.568, 4.542, 5.448], [-4.725, -0.899, 5.411], [-6.285, 1.817, 5.442], [-1.571, -0.919, 5.41], [-3.147, 1.828, 5.424], [-4.713, 4.536, 5.415], [-4.722, -2.73, 7.874], [-3.133, 0.006, 7.892], [-1.56, 4.544, 7.446], [-6.28, 1.818, 7.439], [-6.319, -3.636, 7.387], [-1.568, -0.932, 7.374], [-4.711, 4.535, 7.378], [-3.146, 1.834, 7.395], [-4.726, -0.897, 7.38], [-4.702, 2.743, 7.993], [-0.017, -0.006, 7.925], [-3.154, 5.434, 7.978], [-6.275, 0.003, 8.002], [-1.589, 2.726, 7.993], [-4.58, -0.983, 10.445], [-4.691, 2.769, 9.922], [-3.184, 1.737, 10.651], [-0.043, -0.001, 9.836], [-4.795, 4.595, 10.662], [-3.158, 5.413, 9.897], [-6.269, 0.021, 9.983], [-1.613, 2.72, 9.949], [-6.304, 1.918, 10.465], [-1.594, -0.934, 10.475], [-3.097, -0.002, 9.754], [-4.743, -2.738, 9.732], [-6.297, -3.62, 10.425], [-1.596, 4.533, 10.581], [-6.547, 1.968, 12.453], [-5.557, 0.091, 12.625], [-1.871, -1.107, 12.44], [-5.188, -3.991, 12.91], [-1.279, 4.75, 12.551], [-7.098, -3.964, 13.127], [-8.13, 1.022, 13.24], [-2.428, 0.554, 13.171], [-5.195, -1.886, 13.643], [-3.375, -2.146, 13.116], [-4.964, 4.255, 13.862], [-4.191, 0.92, 13.918], [-7.064, -2.127, 13.716], [-5.484, 2.422, 14.068], [-3.502, 4.236, 15.299], [-6.68, -4.814, 15.257], [-5.096, -0.382, 15.382], [-4.627, -3.112, 15.381], [-3.129, 1.575, 15.501], [-7.609, 0.619, 15.603], [-2.422, -1.233, 16.201], [-7.24, -2.143, 16.434], [-5.665, 2.397, 16.605], [-8.032, 1.943, 17.867], [-4.817, -1.701, 17.815], [-3.271, 2.854, 17.882], [-2.492, 5.154, 17.852], [-5.651, -3.924, 17.844], [-4.026, 0.555, 17.858], [-6.431, 0.11, 17.935], [-4.839, 4.718, 17.799], [-1.724, 1.025, 17.812], [-5.639, 2.408, 19.503], [-2.486, -1.225, 19.441], [-7.212, -2.14, 19.474], [-3.536, 4.225, 19.982], [-6.694, -4.864, 19.984], [-5.111, -0.317, 20.014], [-7.742, 0.586, 20.569], [-4.58, -3.023, 20.5], [-3.018, 1.48, 20.545], [-3.788, 5.615, 22.102], [-6.957, -3.468, 22.076], [-5.395, 1.044, 22.169], [-4.602, 3.281, 22.065], [-1.454, -0.319, 22.132], [-6.191, -1.23, 22.141], [-2.218, 3.743, 22.114], [-6.927, 2.851, 22.09], [-3.796, -0.77, 22.133]]}, "structure_relaxed_in_r2scan": {"lattice_angstrom": [[-1.573, 8.172, 0.0], [-6.291, -5.448, 0.0], [-4.368, 0.627, 38.965]], "species": ["Ta", "Ta", "Ta", "Ta", "V", "Ta", "V", "V", "Ta", "N", "N", "N", "V", "V", "V", "V", "V", "V", "V", "V", "V", "N", "N", "N", "N", "N", "N", "Ga", "Ga", "Ga", "Ga", "Ga", "Ga", "Ga", "N", "N", "N", "N", "N", "N", "N", "Al", "Al", "Al", "Al", "Al", "Al", "Al", "N", "N", "N", "N", "N", "N", "N", "Ga", "Ga", "Ga", "Ga", "Ga", "Ga", "Ga", "N", "N", "N", "N", "N", "N", "N", "Al", "Al", "Al", "Al", "Al", "Al", "Al", "N", "N", "N", "N", "N", "N", "N", "Ga", "Ga", "Ga", "Ga", "Ga", "Ga", "Ga", "N", "N", "N", "N", "N", "N", "N", "Al", "Al", "Al", "Al", "Al", "Al", "Al", "N", "N", "N", "N", "N", "N", "N", "Ga", "Ga", "Ga", "Ga", "Ga", "Ga", "Ga", "Al", "Al", "N", "N", "N", "N", "N", "N", "N", "Al", "Al", "Al", "Al", "Al", "Ga", "N", "Ga", "N", "Ga", "N", "N", "N", "Ga", "Ga", "N", "N", "Ga", "Ga", "N", "Ta", "N", "V", "N", "N", "V", "V", "N", "V", "N", "N", "V", "V", "Ta", "Ta", "Ta", "V", "V", "V", "Ta", "Ta", "Ta", "V", "V", "V", "V", "V", "V", "V", "V", "V", "Ta", "Ta", "Ta", "V", "V", "V", "Ta", "Ta", "Ta", "V", "V", "V", "V", "V", "V", "V", "V", "V"], "cartesian_positions_angstrom": [[-1.826, 4.578, -15.258], [-6.566, 3.58, -15.1], [-3.444, -0.037, -15.025], [-5.629, -1.846, -14.43], [-1.231, 1.816, -14.409], [-3.743, 2.763, -14.382], [-6.009, 0.918, -14.462], [-4.529, 5.353, -14.41], [-2.47, 7.188, -14.279], [-6.962, 2.174, -13.346], [-4.333, 1.143, -13.297], [-3.96, -1.652, -13.221], [-3.083, 4.593, -12.439], [-5.404, 2.757, -12.358], [-2.6, 1.144, -12.305], [-4.952, -0.271, -12.22], [-0.963, 3.305, -12.268], [-2.451, -1.321, -12.12], [-4.813, -3.135, -12.06], [-6.423, -5.049, -12.035], [-7.378, 0.532, -12.108], [-6.363, -0.7, -10.867], [-3.498, 0.037, -10.75], [-3.115, 5.486, -10.593], [-1.745, 2.566, -10.533], [-4.702, 2.765, -10.44], [-4.604, -2.741, -10.244], [-6.453, 2.017, -10.033], [-1.248, -0.778, -9.946], [-6.327, -3.73, -9.877], [-1.656, 4.41, -9.836], [-4.615, 4.53, -9.766], [-3.283, 1.729, -9.773], [-4.785, -0.961, -9.724], [-1.561, -0.899, -7.956], [-6.31, 1.824, -7.967], [-1.577, 4.529, -7.906], [-6.301, -3.623, -7.884], [-3.158, 1.791, -7.855], [-4.684, 4.539, -7.822], [-4.732, -0.884, -7.829], [0.0, 0.009, -7.329], [-4.72, -2.736, -7.316], [-4.737, 2.713, -7.315], [-3.134, 5.467, -7.31], [-6.313, 0.032, -7.32], [-3.126, -0.013, -7.301], [-1.576, 2.711, -7.305], [-4.72, -2.725, -5.424], [-6.299, 0.008, -5.432], [-3.136, -0.009, -5.419], [-4.728, 2.716, -5.424], [0.0, 0.001, -5.436], [-1.578, 2.726, -5.421], [-3.136, 5.458, -5.424], [-6.292, -3.631, -4.757], [-1.573, 4.541, -4.752], [-4.722, -0.908, -4.761], [-6.297, 1.818, -4.75], [-1.565, -0.906, -4.746], [-3.15, 1.813, -4.756], [-4.716, 4.541, -4.763], [-6.291, -3.632, -2.798], [-1.573, 4.54, -2.798], [-4.718, -0.908, -2.798], [-6.291, 1.816, -2.798], [-1.573, -0.908, -2.798], [-3.145, 1.816, -2.798], [-4.718, 4.54, -2.798], [-4.718, -2.724, -2.226], [-6.291, 0.0, -2.226], [-3.145, 0.0, -2.226], [-4.718, 2.724, -2.226], [0.0, 0.0, -2.226], [-1.573, 2.724, -2.226], [-3.145, 5.448, -2.226], [-4.718, -2.724, -0.334], [-6.291, 0.0, -0.334], [-3.145, 0.0, -0.334], [-4.718, 2.724, -0.334], [0.0, 0.0, -0.334], [-1.573, 2.724, -0.334], [-3.145, 5.448, -0.334], [-6.291, -3.632, 0.334], [-1.573, 4.54, 0.334], [-4.718, -0.908, 0.334], [-6.291, 1.816, 0.334], [-1.573, -0.908, 0.334], [-3.145, 1.816, 0.334], [-4.718, 4.54, 0.334], [-6.291, -3.632, 2.3], [-1.573, 4.54, 2.3], [-4.718, -0.908, 2.3], [-6.291, 1.816, 2.3], [-1.573, -0.908, 2.3], [-3.145, 1.816, 2.3], [-4.718, 4.54, 2.3], [-4.718, -2.724, 2.872], [-6.291, 0.0, 2.872], [-3.145, 0.0, 2.872], [-4.718, 2.724, 2.872], [0.0, 0.0, 2.872], [-1.573, 2.724, 2.872], [-3.145, 5.448, 2.872], [-4.718, -2.726, 4.761], [-6.298, 0.006, 4.761], [-3.138, 0.006, 4.76], [-4.719, 2.718, 4.757], [0.006, -0.004, 4.761], [-1.575, 2.731, 4.758], [-3.138, 5.438, 4.758], [-6.302, -3.634, 5.422], [-1.567, 4.538, 5.454], [-4.721, -0.9, 5.41], [-6.283, 1.817, 5.448], [-1.568, -0.919, 5.421], [-3.144, 1.827, 5.437], [-4.711, 4.531, 5.424], [-4.718, -2.723, 7.887], [-3.137, 0.005, 7.917], [-1.561, 4.532, 7.425], [-6.275, 1.819, 7.418], [-6.31, -3.638, 7.371], [-1.565, -0.929, 7.369], [-4.707, 4.531, 7.37], [-3.143, 1.832, 7.391], [-4.722, -0.893, 7.352], [-4.699, 2.739, 8.023], [-0.006, -0.002, 7.95], [-3.151, 5.431, 7.989], [-6.275, -0.001, 8.0], [-1.577, 2.711, 8.023], [-4.598, -0.968, 10.491], [-4.695, 2.755, 9.941], [-3.166, 1.734, 10.717], [-0.028, -0.001, 9.838], [-4.804, 4.598, 10.664], [-3.155, 5.411, 9.891], [-6.275, 0.012, 9.926], [-1.589, 2.7, 9.945], [-6.307, 1.886, 10.493], [-1.592, -0.924, 10.456], [-3.11, 0.0, 9.765], [-4.727, -2.716, 9.724], [-6.248, -3.619, 10.53], [-1.584, 4.519, 10.554], [-6.552, 1.952, 12.507], [-5.537, 0.068, 12.733], [-1.867, -1.115, 12.437], [-5.23, -3.87, 12.973], [-1.309, 4.739, 12.53], [-7.13, -3.988, 13.294], [-8.133, 0.998, 13.183], [-2.469, 0.528, 13.193], [-5.234, -1.895, 13.721], [-3.444, -2.09, 13.144], [-4.985, 4.31, 13.89], [-4.199, 0.953, 14.005], [-7.131, -2.12, 13.736], [-5.416, 2.466, 14.052], [-3.566, 4.281, 15.374], [-6.732, -4.818, 15.328], [-5.135, -0.352, 15.438], [-4.672, -3.075, 15.439], [-3.156, 1.585, 15.583], [-7.701, 0.646, 15.595], [-2.49, -1.199, 16.302], [-7.302, -2.118, 16.455], [-5.719, 2.429, 16.585], [-8.06, 1.961, 17.912], [-4.881, -1.692, 17.87], [-3.336, 2.892, 17.923], [-2.528, 5.175, 17.892], [-5.712, -3.913, 17.897], [-4.076, 0.592, 17.912], [-6.465, 0.123, 17.963], [-4.905, 4.742, 17.874], [-1.785, 1.053, 17.892], [-5.697, 2.43, 19.554], [-2.545, -1.206, 19.518], [-7.278, -2.123, 19.532], [-3.595, 4.245, 20.046], [-6.749, -4.844, 20.062], [-5.165, -0.3, 20.08], [-7.789, 0.605, 20.63], [-4.643, -3.016, 20.578], [-3.075, 1.509, 20.622], [-3.849, 5.64, 22.172], [-7.004, -3.465, 22.187], [-5.453, 1.054, 22.256], [-4.647, 3.317, 22.167], [-1.502, -0.282, 22.227], [-6.261, -1.215, 22.222], [-2.3, 3.762, 22.214], [-6.961, 2.864, 22.177], [-3.862, -0.755, 22.198]]}}], "notes_on_the_results": {"notes": ["in cells 1 and 2 one or more of the contact's atoms have at least four N neighbours, as in their nitride, which the mixed layer's thickness can miss; the barrier is that of this reacted interface", "in cells 1 and 2 the two interfaces together hold much more N than the semiconductor's formula gives, as the search could add and remove atoms; a real contact with less N to draw on could have another barrier", "in 1 of its 2 cells the two crystals have mixed, so the interface isn't abrupt: the barrier there is that of the mixed layer found, and not of the contact's own crystal and face, and the interface energy includes the heat of that reaction, as far as this thin cell and short search let it go", "the search could add or remove atoms at the chemical potentials given, as if from a reservoir, and the interface energy includes what that gained; had the two crystals been their only source, with pure elements left over or the alloy's proportions shifted, the same cells would give 0.64 J/m², or less if those elements reacted in turn"]}, "run_times": ["structure search with the learned potential PET-MAD, 2 runs (196 atoms): 625 to 776 s each on 16 vCPUs (AMD EPYC, Intel Xeon).", "r²SCAN relaxation in our DFT code, 2 runs (196 atoms): 386 to 553 s each on 16 vCPUs (AMD EPYC).", "r²SCAN single point in our DFT code (196 atoms): 2,213 s on 16 vCPUs (AMD EPYC).", "r²SCAN single point in our DFT code (196 atoms): 274 s on 16 vCPUs (AMD EPYC)."]}